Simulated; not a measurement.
{"formula": "Sr2CaAu4Al3", "space_group": "P-4m2", "property": "electric field gradients and quadrupole couplings", "method": {"name": "r²SCAN", "program": "dft", "known_error": "These runs use's own PAW data, which differ from the ground state's."}, "notes": ["The gradients are for atoms at rest. Vzz is the tensor's principal value of largest size. A coupling is the size of eQVzz/h, for the isotope's tabulated quadrupole moment Q (Stone, IAEA, INDC(NDS)-0833, 2021). A site's number counts its element's sites in the structure's order.", "Spin–orbit coupling is left out, which can move the gradients at and beside Au. In our tests it moved some heavy elements' by next to nothing, and Bi's in Bi₂Se₃ by over half.", "At Sr, Ca, Al1 and Al2, a coarser mesh of k-points may change the gradient by up to a quarter, or by 0.04 × 10²¹ V/m² where it is small."], "structure": {"cell": {"a": 4.617, "c": 10.898}, "sites": [["Sr", "2g", 0, 0.5, 0.2703], ["Ca", "1a", 0, 0, 0], ["Au", "1c", 0.5, 0.5, 0.5], ["Au", "1d", 0, 0, 0.5], ["Au", "2g", 0, 0.5, 0.8452], ["Al", "1b", 0.5, 0.5, 0], ["Al", "2g", 0, 0.5, 0.6119]], "relaxed_in": "r²SCAN", "starting_structure": "a calculated one from the Alexandria database"}, "values": {"sites": {"Sr": {"Vzz_1e21_V_per_m2": 2.34, "asymmetry": 0.34, "isotope": "87Sr", "quadrupole_coupling_size_MHz": 17.2, "highest_NQR_line_MHz": 2.84}, "Ca": {"Vzz_1e21_V_per_m2": 2.91, "asymmetry": 0.0, "isotope": "43Ca", "quadrupole_coupling_size_MHz": 2.87, "highest_NQR_line_MHz": 0.616}, "Au1": {"Vzz_1e21_V_per_m2": 11.0, "asymmetry": 0.0, "Vzz_axis": "along c", "isotope": "197Au", "quadrupole_coupling_size_MHz": 146, "highest_NQR_line_MHz": 72.8}, "Au2": {"Vzz_1e21_V_per_m2": 6.88, "asymmetry": 0.0, "Vzz_axis": "along c", "isotope": "197Au", "quadrupole_coupling_size_MHz": 91.0, "highest_NQR_line_MHz": 45.5}, "Au3": {"Vzz_1e21_V_per_m2": 34.6, "asymmetry": 0.05, "Vzz_axis": "at right angles to c", "isotope": "197Au", "quadrupole_coupling_size_MHz": 457, "highest_NQR_line_MHz": 229}, "Al1": {"Vzz_1e21_V_per_m2": 0.49, "asymmetry": 0.0, "isotope": "27Al", "quadrupole_coupling_size_MHz": 1.75, "highest_NQR_line_MHz": 0.526}, "Al2": {"Vzz_1e21_V_per_m2": -0.54, "asymmetry": 0.02, "isotope": "27Al", "quadrupole_coupling_size_MHz": 1.92, "highest_NQR_line_MHz": 0.575}}}, "ground_state": {"method": "r²SCAN", "program": "dft", "energy_above_hull_meV_per_atom": 71, "magnetic_order": "none"}, "notes_on_the_results": {"notes": ["By Löwdin's projections in the DFT code, Au1's d orbitals hold 9.62 electrons, and dxy + dx²−y² − (dxz + dyz)/2 − dz² is −0.01, with z along the axis of Vzz; Au2's d orbitals hold 9.62 electrons, and dxy + dx²−y² − (dxz + dyz)/2 − dz² is −0.01, with z along the axis of Vzz; Au3's d orbitals hold 9.61 electrons, and dxy + dx²−y² − (dxz + dyz)/2 − dz² is −0.02, with z along the axis of Vzz. These counts move charge from anions to cations, so they compare only between sites with like neighbours, and to about 0.03 electron. A positive imbalance makes Vzz more positive, but uneven p orbitals, which aren't counted, often outweigh it.", "The gradient at Au1, Au2 and Au3 is less sure than the known error says. Those of linear gold(I) were 11 to 38% too small, and those of square-planar gold(III) up to 1.9 mm/s off, most of all where the measured one is near zero."]}, "run_times": {"this_property": ["r²SCAN single point with electric field gradients (10 atoms, 1,620 k-points): 1.7 min on 4 vCPUs (Intel Xeon).", "r²SCAN single point with electric field gradients on a coarser k-mesh as a check (10 atoms, 784 k-points): 47 s on 4 vCPUs (Intel Xeon).", "r²SCAN single point (10 atoms, 384 k-points): 27 s on 4 vCPUs (AMD EPYC).", "Together these used 12 vCPU-minutes."]}}